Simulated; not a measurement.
{"formula": "Ba4Ga2Te2S5", "space_group": "P4/mbm", "property": "electric field gradients and quadrupole couplings", "method": {"name": "r²SCAN+rVV10", "program": "dft", "known_error": "In our tests on 74 crystals, 83 quadrupole couplings of various elements lay typically 10% from the measured ones, and within 25% four times in five, though small ones can be far off."}, "notes": ["The gradients are for atoms at rest. Vzz is the tensor's principal value of largest size. A coupling is the size of eQVzz/h, for the isotope's tabulated quadrupole moment Q (Stone, IAEA, INDC(NDS)-0833, 2021). A site's number counts its element's sites in the structure's order.", "Spin–orbit coupling is left out, which can move the gradients at and beside Te. In our tests it moved some heavy elements' by next to nothing, and Bi's in Bi₂Se₃ by over half.", "The remaining notes are on the crystal's structure and ground state.", "The gap in r²SCAN+rVV10 is typically 20 to 30% too narrow, by our tests.", "With spin–orbit coupling a gap in r²SCAN+rVV10 is usually too narrow, so it needn't be nearer the real one than the gap without."], "values": {"sites": {"Ba1": {"Vzz_1e21_V_per_m2": -0.194, "asymmetry": 0.0, "isotope": "137Ba", "quadrupole_coupling_size_MHz": 1.11, "highest_NQR_line_MHz": 0.554}, "Ba2": {"Vzz_1e21_V_per_m2": -11.2, "asymmetry": 0.32, "isotope": "137Ba", "quadrupole_coupling_size_MHz": 63.8, "highest_NQR_line_MHz": 32.4}, "Ga": {"Vzz_1e21_V_per_m2": 3.43, "asymmetry": 0.01, "Vzz_axis": "at right angles to c", "isotope": "69Ga", "quadrupole_coupling_size_MHz": 14.2, "highest_NQR_line_MHz": 7.09}, "Te": {"Vzz_1e21_V_per_m2": -29.3, "asymmetry": 0.58}, "S1": {"Vzz_1e21_V_per_m2": 0.71, "asymmetry": 0.0, "isotope": "33S", "quadrupole_coupling_size_MHz": 1.18, "highest_NQR_line_MHz": 0.592}, "S2": {"Vzz_1e21_V_per_m2": 8.25, "asymmetry": 0.07, "isotope": "33S", "quadrupole_coupling_size_MHz": 13.8, "highest_NQR_line_MHz": 6.93}}}, "structure": {"cell": {"a": 8.311, "c": 10.62}, "sites": [["Ba", "4e", 0, 0, 0.2918], ["Ba", "4g", 0.1596, 0.6596, 0], ["Ga", "4f", 0, 0.5, 0.3371], ["Te", "4h", 0.1717, 0.6717, 0.5], ["S", "2a", 0, 0, 0], ["S", "8k", 0.35, 0.85, 0.2037]], "relaxed_in": "r²SCAN+rVV10", "starting_structure": "a guess, made by putting other elements into another crystal's structure, and relaxing or resizing it with learned potentials"}, "ground_state": {"method": "r²SCAN+rVV10", "program": "dft", "energy_above_hull_meV_per_atom": 0, "magnetic_order": "none"}, "notes_on_the_results": {"notes": ["Among the atoms of Ga, Vzz lies along 2 different directions.", "By Löwdin's projections, Ga's p orbital along the axis of Vzz holds 0.63 electrons, and the two across it 0.60 each on average. These counts move charge from anions to cations, so they compare only between sites with like neighbours, and to about 0.03 electron. In our tests an imbalance of under 0.2 electron followed the gradient poorly."]}, "run_times": {"this_property": ["r²SCAN+rVV10 single point with electric field gradients (26 atoms, 64 k-points): 13 s on 16 vCPUs (AMD EPYC).", "r²SCAN+rVV10 single point (26 atoms, 64 k-points): 28 s on 16 vCPUs (AMD EPYC).", "Together these used 11 vCPU-minutes."]}}